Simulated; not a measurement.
{"formula": "AlSiP3", "space_group": "Pnma", "property": "point defect", "of": {"defect": "C on P's site", "site": ["P", "8d", 0.1101, 0.0588, 0.6068]}, "method": {"name": "r²SCAN supercell at one k-point, searched from several starting structures in PBEsol, corrected for its size, and set against HSE06's band edges", "program": "VASP 6.6.1, with our DFT code for the band edges and the permittivity, and pydefect 0.10.1 for the correction", "known_error": "Twenty-four acceptors' levels were 0.26 eV from measured ones on average, and mostly too deep; formation energies were 0.5 eV off for Schottky and Frenkel pairs, nearly all in halides, and a like calculation of neutral oxygen vacancies was 0.8 eV off."}, "notes": ["Charges from +1 to −1 were calculated, in a supercell of 80 atoms whose images lie 11.8 Å apart. There, at one mean-value k-point, away from Γ, VASP relaxed nine defect structures with PBEsol, and then, with r²SCAN, the best at each charge that the defect held. A relaxation stops, often at its first step in the second functional, once it is predicted to gain under 4 meV more in the first or 8 meV in the second, and that gain is counted. One that runs out of steps may have up to 50 meV left. The size correction (after Kumagai and Oba) uses a static permittivity of 15 to 22 by axis. Of two sites it is on the one that is lowest at a charge of −1, by 0.14 eV in PBEsol. Its other charges were started only there, and on another site its levels may differ.", "Only the nearest neighbours are listed, so longer bonds may be left out."], "structure": {"cell": {"a": 5.886, "b": 9.886, "c": 6.114}, "sites": [["Al", "4a", 0, 0, 0], ["Si", "4c", 0.0001, 0.25, 0.4378], ["P", "4c", 0.1136, 0.25, 0.0878], ["P", "8d", 0.1101, 0.0588, 0.6068]], "relaxed_in": "r²SCAN", "starting_structure": "a measured one from the Crystallography Open Database"}, "values": {"host_band_gap_eV": 0.87, "stable_charges": [0, -1], "transition_levels": [{"charges": "0/-1", "above_valence_band_eV": 0.02, "below_conduction_band_eV": 0.85, "kind": "shallow acceptor"}], "formation_energy_with_fermi_level_at_valence_band_top_eV": {"0": 2.4, "-1": 2.42}, "formation_energy_with_fermi_level_in_mid_gap_eV": 1.98, "growth_for_these_energies": {"favours_the_defect": "most", "chemical_potentials_from_elements_at_0_K_eV": {"C": -0.13, "P": 0.0}, "in_equilibrium_with": ["the phases into which the crystal would decompose, in its place", "elemental P", "solid SiP₂ from the Materials Project", "solid SiC from the Materials Project"]}}, "ground_state": {"method": "r²SCAN", "program": "our DFT code", "energy_above_hull_meV_per_atom": 12, "magnetic_order": "none"}, "notes_on_the_results": {"notes": ["Aligned by the mean electrostatic potential, HSE06's valence-band top lies 0.26 eV below r²SCAN's, and its conduction-band bottom 0.08 eV above r²SCAN's, whose gap is 0.53 eV with the supercell's settings. Unless it is said below, a deep level stays put while those edges move, so its depth changes by that edge's shift.", "The level (0/−1) is shallow: no deeper state of its hole was found by a search that began in PBEsol, and a hydrogen-like model with a calculated band mass of 0.41 free-electron masses binds it by roughly 0.019 eV.", "At a charge of −1, it has 1 P at 1.85 Å, 1 Si at 1.89 Å and 2 Al at 2.11 to 2.14 Å, where P had 1 P at 2.18 Å, 1 Si at 2.25 Å and 2 Al at 2.46 to 2.56 Å.", "These energies put the crystal 12 meV per atom above its competing phases of other formulas, which is within the functional's error, so it is taken as level with them, which narrows the chemical potentials' range or fixes them.", "The remaining notes are on the crystal's structure and ground state.", "At its size, the gap in r²SCAN is typically 20 to 40% too narrow, by our tests, and can be under half the real one."]}, "run_times": {"this_property": ["Our DFT code, r²SCAN single point (20 atoms, 36 k-points): 7 s on 4 vCPUs (AMD EPYC).", "Our DFT code, HSE06 single point with band energies (20 atoms, 75 k-points, bands at 6 k-points): 4.6 min on 16 vCPUs (AMD EPYC).", "Our DFT code, r²SCAN single point with band energies (20 atoms, 75 k-points, bands at 4 k-points): 11 s on 4 vCPUs (AMD EPYC).", "Our DFT code, r²SCAN DFPT Γ-point phonons, permittivity and Born charges with their ground state (20 atoms, 48 k-points, 280-point k-mesh for the density and further k-points of its own for the field's response): 88 s on 16 vCPUs (AMD EPYC).", "pydefect, finite-size charge corrections, 8 runs: 3 s each on 4 vCPUs (AMD EPYC), summing to 24 s.", "Its runs, timed or not, include those on the perfect crystal, and any on an element, but not those behind its hull of competing phases."]}}